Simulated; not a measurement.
{"formula": "La2InSn8", "space_group": "P4/mmm", "property": "orbital make-up of the electronic states", "method": {"name": "r²SCAN, with Löwdin's projections of the states", "program": "our DFT code", "known_error": "In our tests on 61 crystals, our DFT code and VASP agreed within 0.05 eV on a centre and 1 point on a share nine times in ten, but another choice of orbitals often changes a share by 10 to 60% of itself, and typically moves a centre by 0.1 eV, or by 0.3 for an early metal's d and 0.7 for a metal's p."}, "notes": ["Our DFT code projects the states on free atoms' orbitals, made orthogonal by Löwdin's method, and our own script averages over energy, so counts and shares are approximate.", "A shell's centre is the mean energy of the middle 80% of its filled states, over all its element's atoms, and its marks are the means around their 10% and 90% points. Its count includes its share of the bonds, so a formally empty shell has one too.", "Energies are from the Fermi level, and states are counted down to −12 eV, or −17 for La 5d, In 5s, In 5p, Sn 5s and Sn 5p. A shell may have gaps between its marks, so its centre is a mean and needn't be a level. Weight in a distant band can pull a mark far out, and the centre too.", "Densities of states are of both spins, and are converged to about 5%, except beside narrow peaks and in dips. Those at the Fermi level are averaged over about 0.1 eV, so beside a steep edge they take in its tail.", "The rest of the states lies in shells that aren't named, such as most elements' outer s, or in no orbital, as between the atoms. Most metals' empty p shells aren't projected on, so their neighbours' counts and shares take in part of that weight.", "The d shell of La is wide enough to take in part of the neighbours' states, so its weight in the filled states and at the Fermi level can be too high.", "The f shell of La is empty in the free atom, so its count is mixed in from other states, and its weight in the filled states and at the Fermi level depends much on the projection.", "These states are calculated without spin–orbit coupling, which would split In 5p and Sn 5p.", "The remaining notes are on the crystal's structure and ground state.", "r²SCAN puts grey tin, the reference for Sn, about 0.1 eV per atom too far below white tin, the metal (against the real difference in Mehl et al., arXiv:2010.07168). So a metal's formation energy can be about 0.1 eV too high for each Sn atom, as our fit to measured intermetallics also finds, with a wide scatter. That changes its energy above the hull only where elemental Sn is a competing phase."], "structure": {"cell": {"a": 4.65, "c": 14.713}, "sites": [["La", "2g", 0, 0, 0.3381], ["In", "1a", 0, 0, 0], ["Sn", "2e", 0, 0.5, 0.5], ["Sn", "2h", 0.5, 0.5, 0.3147], ["Sn", "4i", 0, 0.5, 0.1533]], "relaxed_in": "r²SCAN", "starting_structure": "a calculated one from the Alexandria database"}, "values": {"filled_shells": {"La 5d": {"electrons_per_atom": 2.4, "centre_eV": -2.64, "lower_mark_eV": -7.3, "upper_mark_eV": -0.5}, "La 4f": {"electrons_per_atom": 0.2, "centre_eV": -1.3, "lower_mark_eV": -4.8, "upper_mark_eV": -0.1}, "In 5s": {"electrons_per_atom": 1.4, "centre_eV": -4.44, "lower_mark_eV": -8.5, "upper_mark_eV": -0.9}, "In 5p": {"electrons_per_atom": 1.6, "centre_eV": -3.81, "lower_mark_eV": -8.6, "upper_mark_eV": -0.7}, "Sn 5s": {"electrons_per_atom": 1.5, "centre_eV": -6.85, "lower_mark_eV": -9.3, "upper_mark_eV": -2.5}, "Sn 5p": {"electrons_per_atom": 2.4, "centre_eV": -2.63, "lower_mark_eV": -7.1, "upper_mark_eV": -0.6}}, "states_at_the_fermi_level_per_eV_per_atom": 0.52, "mean_states_per_eV_per_atom_in_ranges_from_the_fermi_level": {"−1.5 to 0 eV": 0.55, "−0.3 to 0 eV": 0.48, "0 to 0.3 eV": 0.41, "0 to 1.5 eV": 0.57}, "shares_at_the_fermi_level_percent": {"Sn 5p": 58, "La 5d": 18, "Sn 5s": 9, "La 4f": 5, "In 5p": 4, "In 5s": 3, "the rest": 3}, "states_at_the_fermi_level_per_eV_per_atom_of_its_element": {"La 5d": 0.52, "La 4f": 0.16, "In 5s": 0.16, "In 5p": 0.22, "Sn 5s": 0.063, "Sn 5p": 0.42}}, "ground_state": {"method": "r²SCAN", "program": "our DFT code", "energy_above_hull_meV_per_atom": 88, "magnetic_order": "none"}, "notes_on_the_results": {"notes": ["Within 1.5 eV of the Fermi level the density of states, per eV and atom and averaged over about 0.1 eV, is highest (0.70) at −1.25 eV. Within 1.5 eV of the Fermi level it is lowest (0.39) at +0.25 eV."]}, "run_times": {"this_property": ["Our DFT code, r²SCAN single point with density of states (11 atoms, 192 k-points, 980-point k-mesh for the density of states): 17 s on 16 vCPUs (AMD EPYC)."]}}